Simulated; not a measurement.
{"formula": "SrTiTeO6", "space_group": "P312", "property": "infrared spectrum", "method": {"name": "r²SCAN, from the harmonic vibrations at Γ and the Born charges", "program": "dft", "known_error": "In our tests of r²SCAN on 200 measured infrared and Raman lines of 41 crystals, half of the frequencies were within 1.6% and nine in ten within 7%, soft ones worst, but no intensity was compared with a measurement."}, "notes": ["By symmetry, the optical modes are 3A1, seen in Raman spectra alone; 5A2, seen in infrared spectra alone; and 8E, seen in both Raman and infrared spectra.", "Only a few kinds of bond are examined in naming a mode's motion, so it may also stretch others.", "The lines are at their harmonic, transverse frequencies. Stability away from Γ wasn't calculated. Intensities are areas, averaged over directions and for a mole of the formula as it's written. A relative one has the largest as 100, and is null where symmetry forbids the line. Brackets give the direction of the field that is absorbed. Only the main shares of the kinetic energy are given.", "The values leave out spin–orbit coupling.", "The remaining notes are on the crystal's structure and ground state.", "In a wide-gap oxide of Ti, V, Nb, Ta, Mo or W, the gap in r²SCAN is typically 0 to 15% below the measured edge of absorption, by our tests."], "caution": "Some of these results are doubtful; see the notes after them.", "structure": {"cell": {"a": 5.198, "c": 5.355}, "sites": [["Sr", "1a", 0, 0, 0], ["Ti", "1d", "1/3", "2/3", 0.5], ["Te", "1f", "2/3", "1/3", 0.5], ["O", "6l", 0.3852, 0.006, 0.7019]], "relaxed_in": "r²SCAN", "starting_structure": "a calculated one, made by putting other elements into a structure from the Materials Project or the Crystallography Open Database and relaxing it with the learned potential PET-OMat"}, "values": {"infrared_active_lines": 13, "strongest_line_cm-1": 433, "its_intensity_km_per_mol": 2140, "total_intensity_km_per_mol": 7796, "highest_polar_longitudinal_frequency_cm-1": 736, "lines": [{"frequency_cm-1": 114, "symmetry": "A2 (∥ c)", "relative_intensity": 5, "raman_active": false, "kinetic_energy": "Te 36%, Sr 28%, Ti 26%"}, {"frequency_cm-1": 127, "symmetry": "E (⊥ c)", "relative_intensity": 8, "raman_active": true, "kinetic_energy": "Sr 75%"}, {"frequency_cm-1": 153, "symmetry": "A2 (∥ c)", "relative_intensity": 3, "raman_active": false, "kinetic_energy": "Ti 36%, Sr 34%, O 26%"}, {"frequency_cm-1": 213, "symmetry": "E (⊥ c)", "relative_intensity": 1, "raman_active": true, "kinetic_energy": "O 99%"}, {"frequency_cm-1": 257, "symmetry": "A2 (∥ c)", "relative_intensity": 2, "raman_active": false, "kinetic_energy": "O 76%"}, {"frequency_cm-1": 303, "symmetry": "A1", "relative_intensity": null, "raman_active": true, "kinetic_energy": "O 100%"}, {"frequency_cm-1": 316, "symmetry": "E (⊥ c)", "relative_intensity": 92, "raman_active": true, "kinetic_energy": "O 79%"}, {"frequency_cm-1": 365, "symmetry": "E (⊥ c)", "relative_intensity": 16, "raman_active": true, "kinetic_energy": "Ti 62%, Te 22%, O 16%"}, {"frequency_cm-1": 433, "symmetry": "E (⊥ c)", "relative_intensity": 100, "raman_active": true, "kinetic_energy": "O 89%", "motion": "stretches Ti–O"}, {"frequency_cm-1": 495, "symmetry": "E (⊥ c)", "relative_intensity": 63, "raman_active": true, "kinetic_energy": "O 93%", "motion": "stretches Ti–O"}, {"frequency_cm-1": 542, "symmetry": "A2 (∥ c)", "relative_intensity": 19, "raman_active": false, "kinetic_energy": "O 83%", "motion": "stretches Ti–O"}, {"frequency_cm-1": 573, "symmetry": "E (⊥ c)", "relative_intensity": 17, "raman_active": true, "kinetic_energy": "O 96%", "motion": "stretches Te–O"}, {"frequency_cm-1": 622, "symmetry": "A2 (∥ c)", "relative_intensity": 29, "raman_active": false, "kinetic_energy": "O 78%, Te 16%", "motion": "stretches Te–O"}, {"frequency_cm-1": 662, "symmetry": "A1", "relative_intensity": null, "raman_active": true, "kinetic_energy": "O 100%", "motion": "stretches Ti–O"}, {"frequency_cm-1": 680, "symmetry": "E (⊥ c)", "relative_intensity": 9, "raman_active": true, "kinetic_energy": "O 93%", "motion": "stretches Te–O"}, {"frequency_cm-1": 696, "symmetry": "A1", "relative_intensity": null, "raman_active": true, "kinetic_energy": "O 100%", "motion": "stretches Te–O"}]}, "ground_state": {"method": "r²SCAN", "program": "dft", "energy_above_hull_meV_per_atom": 0, "magnetic_order": "none"}, "notes_on_the_results": {"notes": ["The second strongest line, at 316 cm⁻¹, is 92% as strong as the strongest, so a small error could make them change places.", "The Born charges, as means over directions and each element's atoms, are 2.72 for Sr, 4.71 for Ti, 4.91 for Te and −2.06 for O. A line's dipole needn't follow from the mean Born charges, since their principal values run from 2.83 to 5.65 for Ti, from 2.76 to 5.98 for Te and from −3.20 to −1.08 for O."]}, "run_times": {"this_property": ["r²SCAN DFPT Γ-point phonons, permittivity and Born charges with their ground state (9 atoms, 81 k-points, further k-points of its own for the field's response): 16 s on 16 vCPUs (AMD EPYC)."]}}